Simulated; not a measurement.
{"formula": "KMnPaO5", "space_group": "C2/c", "property": "refractive index and optical absorption", "method": {"name": "r²SCAN+U by independent particles, moved to HSE06's gap, without excitons, local fields, phonons or spin–orbit coupling", "program": "dft", "known_error": "We have no test on magnets, and in our tests on 54 other crystals with direct gaps over 1.2 eV, it missed the refractive index measured below the gap by 3% on average."}, "notes": ["The onsets share the error of HSE06's gap. In our tests on 44 magnetic insulators of 3d metals, HSE06 missed the measured gap, mostly an edge of absorption, by 0.7 eV on average, and was usually too wide.", "Coordinates of k are in the reciprocal axes of the conventional cell.", "The remaining notes are on the crystal's structure and ground state.", "Few compounds of Pa have been made, so a missing competing phase is likelier than usual.", "In our tests on oxides, the gap in r²SCAN with a U missed measured ones by 0.5 eV on average, and was about as often too wide as too narrow.", "r²SCAN+U can choose the wrong magnetic order, or give one to a crystal that really has none."], "caution": "Some of these results are doubtful; see the notes after them.", "structure": {"cell": {"a": 7.313, "b": 10.019, "c": 7.911, "beta": 115.41}, "sites": [["K", "4e", 0, 0.3325, 0.25], ["Mn", "4e", 0, 0.683, 0.25], ["Pa", "4a", 0, 0, 0], ["O", "4e", 0, 0.0752, 0.25], ["O", "8f", 0.0839, 0.2005, 0.6273], ["O", "8f", 0.1835, 0.4359, 0.8908]], "relaxed_in": "r²SCAN+U (U = 1.7 eV on Mn)", "starting_structure": "a calculated one from the Alexandria database"}, "values": {"refractive_index_at_long_wavelengths": 2.05, "electronic_permittivity": 4.18, "refractive_index_at_589_nm": 2.25, "refractive_index_at_589_nm_by_polarisation": {"at 22° from c": 2.11, "along b": 2.29, "at 47° from a": 2.36}, "birefringence_at_long_wavelengths": 0.128, "birefringence_at_589_nm": 0.251, "abbe_number": null, "onset_of_direct_absorption_at_1_per_μm_eV": 2.2, "onset_above_band_gap_eV": 0.1, "onset_of_direct_absorption_at_10_per_μm_eV": 3.19, "direct_absorption_at_589_nm_per_μm": 0, "efficiency_of_an_ideal_solar_cell_0.5_μm_thick_by_direct_absorption_percent": 17.2}, "ground_state": {"method": "r²SCAN+U", "program": "dft", "energy_above_hull_meV_per_atom": 189, "magnetic_order": "ferromagnetic"}, "notes_on_the_results": {"notes": ["Every transition is moved up by 1.36 eV, which makes the least direct gap 2.20 eV, as in HSE06. The band gap in HSE06 is 2.11 eV, and without phonons nothing is absorbed between the two.", "The transition across r²SCAN+U's least direct gap, at the zone-boundary point k = (0, 1, 0), is weak: its Kane energy 2|p|²/m is 0.09 eV, as a mean over polarisations. The first transition at that point whose mean Kane energy is 1 eV or more lies 2.08 eV higher.", "Some polarisation reaches 1 per μm at 2.20 eV, and at 2.30 eV all of them do, a spread of 0.10 eV. The first polarisation lies nearly perpendicular to the bc plane and the last at 26° from c, 70° apart.", "Up to 9 eV, the mean ε₂, smoothed by 0.1 eV, has peaks of 1.2 at 2.4 eV, 1.3 at 3.3 eV, 2.0 at 4.4 eV and 4.7 at 5.9 eV.", "The mean index doesn't rise from 656 nm to 486, where it is 2.17 and 2.14, so it has no Abbe number.", "Sunlight (AM1.5G) offers 12.4 mA/cm² above the band gap of 2.11 eV, of which a film 500 nm thick on a mirror, with no reflection at its front, absorbs 10.4 by direct transitions. With only the radiative loss of a perfect absorber with that gap, a film's efficiency would be 17.2%. That is as uncertain as the absorption near the edge.", "The shift exceeds the gap that it corrects, so the strength of the absorption near the edge is uncertain. Where that absorption is strong, the index is uncertain too, even at long wavelengths. In a magnet one shift for all transitions is crude, and those within an ion's own shell, which colour many such crystals, are missing. If p, d or f levels of Pa form a band edge, spin–orbit coupling mixes them, which can brighten a weak or forbidden transition, though not one that parity forbids, and can shrink the spread between polarisations. r²SCAN+U misplaces the f levels of Pa, so the transitions from or to them are unreliable."]}, "run_times": {"this_property": ["HSE06 single point with band energies (16 atoms, 30 k-points, bands at 5 k-points, spin-polarised): 2.3 min on 16 vCPUs (AMD EPYC).", "r²SCAN+U single point with independent-particle optics, 2 runs (16 atoms, 160 k-points, spin-polarised): 82 s (1 k-point for the optics, 56 empty bands) and 14 min (88 empty bands, k·p interpolation between the k-points) on 16 vCPUs (Intel Xeon).", "Together these used 4.7 vCPU-hours."]}}